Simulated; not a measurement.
{"formula": "KCaGeCl5", "space_group": "C2/c", "property": "band gap", "method": {"name": "HSE06, without phonons or spin–orbit coupling, but for the values that name the coupling", "program": "dft"}, "notes": ["HSE06's band edges were sought on its k-mesh, at points where the ground state's bands lie at or near their edges, and where its own levels pointed to a narrower gap. So a place that symmetry doesn't fix is usually taken from those bands, and is only rough.", "Coordinates of k are in the reciprocal axes of the conventional cell."], "structure": {"cell": {"a": 9.712, "b": 10.815, "c": 9.775, "beta": 113.96}, "sites": [["K", "4e", 0, 0.0813, 0.25], ["Ca", "4c", 0.25, 0.25, 0], ["Ge", "4e", 0, 0.4899, 0.25], ["Cl", "4e", 0, 0.7946, 0.25], ["Cl", "8f", 0.0269, 0.3351, 0.0878], ["Cl", "8f", 0.2086, 0.0163, 0.0815]], "relaxed_in": "r²SCAN+rVV10", "starting_structure": "a calculated one from the Alexandria database"}, "values": {"band_gap_eV": 4.7, "gap_type": "indirect", "valence_top_at": "near k = (0.33, 0.05, −0.58)", "conduction_bottom_at": "zone-boundary point k = (0.5, 0.5, −0.5)", "least_direct_gap_eV": 4.75, "least_direct_gap_at": "near k = (0.32, 0.41, −0.54)", "band_gap_with_spin_orbit_eV": 4.69}, "ground_state": {"method": "r²SCAN+rVV10", "program": "dft", "energy_above_hull_meV_per_atom": 73, "band_gap_eV": 3.99, "magnetic_order": "none"}, "notes_on_the_results": {"notes": ["The gap with spin–orbit coupling is HSE06's, less the 0.01 eV that the coupling takes from the gap in r²SCAN on this structure."], "on_the_method": {"known_error": "In our tests on ten ionic halides to which it gave 4 to 6 eV, HSE06 was 1.1 to 2.6 eV narrower than the measured band gap."}}, "run_times": {"this_property": ["HSE06 single point with band energies (16 atoms, 18 k-points, bands at 7 k-points): 42 s on 16 vCPUs (Intel Xeon).", "r²SCAN single point (16 atoms, 30 k-points): 20 s on 4 vCPUs (Intel Xeon).", "r²SCAN single point (16 atoms, 100 k-points): 7 s on 16 vCPUs (Intel Xeon).", "r²SCAN single point with band energies, 3 runs (16 atoms, 30 k-points): from 13 s (bands at 46 k-points) to 18 s (bands at 30 k-points) on 16 vCPUs (Intel Xeon), summing to 49 s.", "r²SCAN+SOC single point with band energies (16 atoms, 30 k-points, with a search for the band edges over many further k-points): 37 s on 16 vCPUs (Intel Xeon).", "Together these used 37 vCPU-minutes.", "Of these, the runs added for a study of the band edges with spin–orbit coupling (methods run: r²SCAN, r²SCAN+SOC) used 26 vCPU-minutes.", "A calculation may also rest on runs that weren't added for it."]}}